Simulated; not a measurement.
{"formula": "CaSeO4", "space_group": "I4_1/a", "property": "band gap", "method": {"name": "HSE06, without phonons or spin–orbit coupling, but for the values that name the coupling", "program": "dft"}, "notes": ["HSE06's band edges were sought on its k-mesh, at points where the ground state's bands lie at or near their edges, and where its own levels pointed to a narrower gap. So a place that symmetry doesn't fix is usually taken from those bands, and is only rough.", "Coordinates of k are in the reciprocal axes of the conventional cell."], "structure": {"origin_choice": 2, "cell": {"a": 5.055, "c": 11.631}, "sites": [["Ca", "4a", 0, 0.25, 0.125], ["Se", "4b", 0, 0.25, 0.625], ["O", "16f", 0.1318, 0.0089, 0.7014]], "relaxed_in": "r²SCAN", "starting_structure": "a calculated one from the Materials Project"}, "values": {"band_gap_eV": 5.78, "gap_type": "indirect", "valence_top_at": "near k = (0.12, 0.22, 0)", "conduction_bottom_at": "Γ", "least_direct_gap_eV": 5.83, "least_direct_gap_at": "Γ", "band_gap_with_spin_orbit_eV": 5.78}, "ground_state": {"method": "r²SCAN", "program": "dft", "energy_above_hull_meV_per_atom": 0, "band_gap_eV": 4.46, "magnetic_order": "none"}, "notes_on_the_results": {"notes": ["Spin–orbit coupling doesn't change the gap in r²SCAN on this structure, and so is taken not to change HSE06's."], "on_the_method": {"known_error": "In our tests on crystals other than halides to which it gave 4 to 6 eV, HSE06 missed 14 measured band gaps by 0.4 eV on average, nearly always too narrow, and 28 edges of absorption by as much, either way."}}, "run_times": {"this_property": ["HSE06 single point with band energies (12 atoms, 32 k-points, bands at 1 k-point): 15 s on 16 vCPUs (Intel Xeon).", "r²SCAN+SOC single point with band energies (12 atoms, 75 k-points, with a search for the band edges): 95 s on 16 vCPUs (Intel Xeon).", "Together these used 29 vCPU-minutes.", "Of these, the runs added for a study of the band edges with spin–orbit coupling used 25 vCPU-minutes."]}}